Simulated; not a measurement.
{"series": "Adatoms on two layers of pseudomorphic W on Mo(110)", "what_changes": "the adatom", "about": "These values are gathered from the members' own records, and the series may have further members that aren't given here. A pair of members is compared in the methods that have both. The methods disagree on it if two put it in opposite orders, each by more than any stated margin, and it's otherwise too close to tell if one is within that margin. Signs are counted likewise. A percentage is null where the mean size is within the margin. Agreement between methods doesn't show that they're right.", "quantities": [{"quantity": "barrier for hopping, in the easiest direction, in eV", "methods_and_checks": ["Plane-wave PAW in the DFT code. Sites and paths were searched on a learned potential that was corrected to each member's first method, and were converged in every semilocal one, while any hybrid's values are single points. A barrier for hopping is the highest saddle on the lowest route that was found from the adatom's lowest site to a copy of it, less that site's energy. On flat faces, mostly of metals, r²SCAN+rVV10's barriers have a median error of 26% against 87 measurements, which misses our mark of 20%. No strained, capped, alloyed or partly covered metal was among them."], "members": [{"member": "Co", "note": "Its own record lists a doubt.", "r²SCAN+rVV10": 0.555, "PBEsol": 0.644, "RPBE": 0.56}, {"member": "Cu", "r²SCAN+rVV10": 0.321, "PBEsol": 0.318, "RPBE": 0.251}, {"member": "Mo", "r²SCAN+rVV10": 0.795, "PBEsol": 0.801, "RPBE": 0.761}, {"member": "Ru", "r²SCAN+rVV10": 0.87, "PBEsol": 0.884, "RPBE": 0.814}, {"member": "W", "r²SCAN+rVV10": 0.947, "PBEsol": 0.942, "RPBE": 0.903}], "agreement": {"margin": 0.02, "all methods": {"on_each_member's_sign": {"agree": 5, "disagree": 0}, "on_each_pair's_order": {"agree": 10, "disagree": 0}}, "PBEsol against r²SCAN+rVV10": {"on_each_member's_sign": {"agree": 5, "disagree": 0}, "on_each_pair's_order": {"agree": 10, "disagree": 0}, "mean_difference": 0.0202, "mean_absolute_difference_as_percent_of_the_mean_size": 3.4, "mean_absolute_difference_in_changes_between_members_as_percent_of_their_mean_size": 13.1}, "RPBE against r²SCAN+rVV10": {"on_each_member's_sign": {"agree": 5, "disagree": 0}, "on_each_pair's_order": {"agree": 10, "disagree": 0}, "mean_difference": -0.0398, "mean_absolute_difference_as_percent_of_the_mean_size": 6.0, "mean_absolute_difference_in_changes_between_members_as_percent_of_their_mean_size": 11.0}}}, {"quantity": "adsorption energy, in eV", "methods_and_checks": ["Plane-wave PAW in the DFT code. Sites and paths were searched on a learned potential that was corrected to each member's first method, and were converged in every semilocal one, while any hybrid's values are single points. An adsorption energy is from the clean slab and the free atom, and is negative where the atom binds. Against 26 measured adsorption energies of metal atoms, nearly all on metals, r²SCAN+rVV10's median error is 26% (0.53 eV; always guessing the measured median gives 15%), and it binds too strongly in 21. That misses our mark of 10%."], "members": [{"member": "Co", "note": "Its own record lists a doubt.", "r²SCAN+rVV10": -4.505, "PBEsol": -5.418, "RPBE": -4.18}, {"member": "Cu", "r²SCAN+rVV10": -3.874, "PBEsol": -3.82, "RPBE": -3.027}, {"member": "Mo", "r²SCAN+rVV10": -5.164, "PBEsol": -6.104, "RPBE": -4.966}, {"member": "Ru", "r²SCAN+rVV10": -6.583, "PBEsol": -7.464, "RPBE": -6.089}, {"member": "W", "r²SCAN+rVV10": -6.814, "PBEsol": -7.517, "RPBE": -6.344}], "agreement": {"margin": 0.02, "all methods": {"on_each_member's_sign": {"agree": 5, "disagree": 0}, "on_each_pair's_order": {"agree": 10, "disagree": 0}}, "PBEsol against r²SCAN+rVV10": {"on_each_member's_sign": {"agree": 5, "disagree": 0}, "on_each_pair's_order": {"agree": 10, "disagree": 0}, "mean_difference": -0.677, "mean_absolute_difference_as_percent_of_the_mean_size": 13.0, "mean_absolute_difference_in_changes_between_members_as_percent_of_their_mean_size": 27.6}, "RPBE against r²SCAN+rVV10": {"on_each_member's_sign": {"agree": 5, "disagree": 0}, "on_each_pair's_order": {"agree": 10, "disagree": 0}, "mean_difference": 0.467, "mean_absolute_difference_as_percent_of_the_mean_size": 8.7, "mean_absolute_difference_in_changes_between_members_as_percent_of_their_mean_size": 18.4}}}]}